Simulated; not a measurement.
{"formula": "Ca2AuGa12", "space_group": "P4/mmm", "property": "orbital make-up of the electronic states", "method": {"name": "r²SCAN, with Löwdin's projections of the states", "program": "our DFT code", "known_error": "In our tests on 61 crystals, our DFT code and VASP agreed within 0.05 eV on a centre and 1 point on a share nine times in ten, but another choice of orbitals often changes a share by 10 to 60% of itself, and typically moves a centre by 0.1 eV, or by 0.3 for an early metal's d and 0.7 for a metal's p."}, "notes": ["Our DFT code projects the states on free atoms' orbitals, made orthogonal by Löwdin's method, and our own script averages over energy, so counts and shares are approximate.", "A shell's centre is the mean energy of the middle 80% of its filled states, over all its element's atoms, and its marks are the means around their 10% and 90% points. Its count includes its share of the bonds, so a formally empty shell has one too.", "Energies are from the Fermi level, and states are counted down to −12 eV, or −17 for Ga 4s and Ga 4p. A shell may have gaps between its marks, so its centre is a mean and needn't be a level. Weight in a distant band can pull a mark far out, and the centre too.", "Densities of states are of both spins, and are converged to about 5%, except beside narrow peaks and in dips. Those at the Fermi level are averaged over about 0.1 eV, so beside a steep edge they take in its tail.", "The rest of the states lies in shells that aren't named, such as most elements' outer s, or in no orbital, as between the atoms. Most metals' empty p shells aren't projected on, so their neighbours' counts and shares take in part of that weight.", "The empty d shell of Ca is projected on for the shares, and not for the counts.", "The d shell of Ca is wide enough to take in part of the neighbours' states, so its weight at the Fermi level can be too high.", "These states are calculated without spin–orbit coupling, which would split Au 5d."], "values": {"filled_shells": {"Au 5d": {"electrons_per_atom": 9.4, "centre_eV": -6.13, "lower_mark_eV": -7.4, "upper_mark_eV": -4.5}, "Ga 4s": {"electrons_per_atom": 1.1, "centre_eV": -6.85, "lower_mark_eV": -10.3, "upper_mark_eV": -2.4}, "Ga 4p": {"electrons_per_atom": 2.2, "centre_eV": -3.76, "lower_mark_eV": -8.6, "upper_mark_eV": -0.9}}, "states_at_the_fermi_level_per_eV_per_atom": 0.17, "mean_states_per_eV_per_atom_in_ranges_from_the_fermi_level": {"−1.5 to 0 eV": 0.29, "−0.3 to 0 eV": 0.2, "0 to 0.3 eV": 0.21, "0 to 1.5 eV": 0.32}, "shares_at_the_fermi_level_percent": {"Ga 4p": 63, "Ga 4s": 20, "Ca 3d": 11, "Au 5d": 2, "the rest": 4}, "states_at_the_fermi_level_per_eV_per_atom_of_its_element": {"Ca 3d": 0.14, "Au 5d": 0.051, "Ga 4s": 0.043, "Ga 4p": 0.14}}, "structure": {"cell": {"a": 4.297, "c": 15.962}, "sites": [["Ca", "2g", 0, 0, 0.2521], ["Au", "1a", 0, 0, 0], ["Ga", "2h", 0.5, 0.5, 0.1843], ["Ga", "2h", 0.5, 0.5, 0.3376], ["Ga", "4i", 0, 0.5, 0.094], ["Ga", "4i", 0, 0.5, 0.4233]], "relaxed_in": "r²SCAN", "starting_structure": "a calculated one from the Alexandria database"}, "ground_state": {"method": "r²SCAN", "program": "our DFT code", "energy_above_hull_meV_per_atom": 12, "magnetic_order": "none"}, "notes_on_the_results": {"notes": ["Within 1.5 eV of the Fermi level the density of states, per eV and atom and averaged over about 0.1 eV, is highest (0.51) at +1.30 eV. Within 1.5 eV of the Fermi level it is lowest (0.17) at −0.05 eV.", "The remaining notes are on the crystal's structure and ground state.", "The crystal's relaxation began in space group P4/nbm with 30 atoms in the primitive cell, and ended within 0.03 Å of the higher symmetry of space group P4/mmm."]}, "run_times": {"this_property": ["Our DFT code, r²SCAN single point with density of states, 2 runs (15 atoms, 192 k-points, 1,125-point k-mesh for the density of states): 49 to 80 s each on 16 vCPUs (Intel Xeon).", "Of these, the runs added for the analysis of the shells (methods run: r²SCAN) used 21 vCPU-minutes.", "Of these, the runs added for the analysis of the Fermi level (methods run: r²SCAN) used 13 vCPU-minutes.", "A calculation may also rest on runs that weren't added for it."]}}